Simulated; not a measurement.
{"formula": "MnNiIrGa", "space_group": "I-4m2", "property": "plasma frequency and Fermi velocity", "method": {"name": "r²SCAN", "program": "The DFT code and BoltzTraP2 26.3.1", "known_error": "In our tests on 28 metals, its plasma frequencies missed the measured ones by 13% in the median and were mostly too high, most of all in the magnets Fe and FeSn, at 1.7 and 2.6 times the measured."}, "notes": ["BoltzTraP2 interpolated the bands from 192 irreducible k-points. The sums over the Fermi surface are at 300 K, without spin–orbit coupling. The plasma frequency is Drude's, unscreened. All electrons are taken to have one mean free path λ, which isn't calculated. Correlations that make electrons heavier are left out.", "These are the figures of the magnetic order that is given, and can change much with that order.", "The remaining notes are on the crystal's structure and ground state.", "r²SCAN can give a metal moments that are too large, or that the real one lacks, and can choose the wrong order."], "caution": "The crystal's structure or ground state is in some doubt; see the notes after the results.", "values": {"plasma_frequency_eV": 2.88, "rms_fermi_velocity_1e5_m_per_s": 4.68, "resistivity_times_mean_free_path_1e-16_ohm_m2": 29.6, "lowest_plasma_frequency_eV": 2.5, "highest_plasma_frequency_eV": 3.53, "resistivity_times_mean_free_path_along_best_axis_1e-16_ohm_m2": 22.2, "resistivity_times_mean_free_path_along_worst_axis_1e-16_ohm_m2": 35.6}, "structure": {"cell": {"a": 3.928, "c": 6.736}, "sites": [["Mn", "2a", 0, 0, 0], ["Ni", "2c", 0, 0.5, 0.25], ["Ir", "2d", 0, 0.5, 0.75], ["Ga", "2b", 0, 0, 0.5]], "relaxed_in": "r²SCAN", "starting_structure": "a calculated one from the Alexandria database"}, "ground_state": {"method": "r²SCAN", "program": "dft", "energy_above_hull_meV_per_atom": 0, "magnetic_order": "antiferromagnetic"}, "notes_on_the_results": {"notes": ["The plasma frequency is 2.50 eV in the ab plane and 3.53 along c, with a root mean square of 2.88. On their own k-mesh, these sums have 0.19 states per eV and atom at the Fermi level.", "The resistivity times λ is 35.6 × 10⁻¹⁶ Ω m² in the ab plane and 22.2 along c, with a harmonic mean of 29.6.", "The remaining notes are on the crystal's structure and ground state.", "The crystal's relaxation began in space group F-43m with 4 atoms in the primitive cell, and didn't keep that symmetry.", "Against the structure on which the magnetic orders were first compared, the lowest one's relaxation strains the crystal by up to 12.4%."]}, "run_times": {"this_property": ["r²SCAN single point with band energies, 3 runs (8 atoms, 810 k-points, spin-polarised): from 14 s (bands at 84 k-points) to 28 s (bands at 320 k-points) on 16 vCPUs (AMD EPYC), summing to 60 s.", "BoltzTraP2, band interpolation and Boltzmann transport, 2 runs (8 atoms, 10 bands): 5 s (192 irreducible k-points) and 6 s (84 irreducible k-points) on 4 vCPUs (AMD EPYC).", "Together these used 17 vCPU-minutes."]}}